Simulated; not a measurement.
{"formula": "HgZnSe2", "space_group": "Pnma", "property": "relaxed structure and formation energy", "method": {"name": "r²SCAN+rVV10", "program": "dft"}, "notes": ["A learned potential took the relaxation's first steps, and DFT finished it. No distortion of lower symmetry was looked for, except any that an order of spins or orbitals brings, so the crystal may be unstable against one.", "The values with spin–orbit coupling rest on a further run, with no atom moved. All the others leave it out.", "The hull is built from a list of measured and predicted phases of these elements, in the same method. Most of those were relaxed by a learned potential and then loosely by DFT, which in a few left the potential's cell as it was.", "A label such as Se1 counts that element's sites, in the structure's order.", "The formation energy is relative to solid Hg, hcp Zn and trigonal Se.", "Without spin–orbit coupling, a narrow gap in r²SCAN+rVV10 of a compound of Sb, Te, Hg or Tl can be too wide as well as too narrow."], "caution": "Some of these results are doubtful; see the notes after them.", "structure": {"cell": {"a": 10.637, "b": 4.117, "c": 10.807}, "sites": [["Hg", "4c", 0.1343, 0.25, 0.1026], ["Zn", "4c", 0.0377, 0.25, 0.6283], ["Se", "4c", 0.3684, 0.25, 0.043], ["Se", "4c", 0.5058, 0.25, 0.6544]], "relaxed_in": "r²SCAN+rVV10", "before_relaxation": {"source": "a calculated one from the Alexandria database", "space_group": "Pnma", "cell": {"a": 10.918, "b": 4.235, "c": 10.95}, "sites": [["Hg", "4c", 0.1397, 0.25, 0.0977], ["Zn", "4c", 0.0297, 0.25, 0.6306], ["Se", "4c", 0.3752, 0.25, 0.0497], ["Se", "4c", 0.4949, 0.25, 0.6516]]}}, "values": {"formation_energy_eV_per_atom": -0.393, "energy_above_hull_meV_per_atom": 148, "cohesive_energy_eV_per_atom": 2.35, "band_gap_eV": 0.69, "gap_is_direct": true, "least_direct_gap_eV": 0.69, "density_g_per_cm3": 5.95, "volume_Å3_per_atom": 29.58, "magnetic_order": "none", "formation_energy_with_spin_orbit_eV_per_atom": -0.397, "band_gap_with_spin_orbit_eV": 0.68, "least_direct_gap_with_spin_orbit_eV": 0.68, "dimensions_of_bonding": 3, "is_polar": false, "nearest_neighbours_Å": {"Zn–Se": 2.37, "Hg–Se": 2.57}, "neighbours": {"Hg": "4 Se (1 at 2.57, 2 at 2.60 and 1 at 3.10 Å) [HgSe₄, with angles of 87, 102, 105 and 127°]", "Zn": "4 Se (1 at 2.37, 2 at 2.47 and 1 at 2.58 Å) [ZnSe₄, with angles of 91, 113, 115 and 128°]", "Se1": "3 Zn (2 at 2.47 and 1 at 2.58 Å) and 1 Hg at 2.57 Å", "Se2": "1 Zn at 2.37 Å and 3 Hg (2 at 2.60 and 1 at 3.10 Å)"}, "shortest_distances_of_other_pairs_Å": {"Zn–Zn": 3.55}, "lowest_mixture_of_other_formulas": [{"formula": "HgSe", "space_group": "P3_221", "share_of_atoms": 0.5, "formation_energy_eV_per_atom": -0.254, "structure_is_from": "the Materials Project"}, {"formula": "ZnSe", "space_group": "F-43m", "share_of_atoms": 0.5, "formation_energy_eV_per_atom": -0.828, "structure_is_from": "the Materials Project"}], "energy_above_that_mixture_meV_per_atom": 148}, "notes_on_the_results": {"notes": ["With a gap as narrow as this crystal's, r²SCAN+rVV10 can put the wrong valley lowest, as it does in Ge.", "Through its 4 Se, Hg shares edges with 2 Hg, and corners with 2 Hg (Hg–Se–Hg 105°) and 6 Zn. Through its 4 Se, Zn shares edges with 2 Zn, and corners with 6 Hg and 2 Zn (Zn–Se–Zn 113°).", "Another structure of this formula, one from Alexandria in space group I-42d, lies 132 meV per atom below the crystal. That structure has a formation energy of −0.524 eV per atom and 25.4 Å³ per atom, and is listed with 8 atoms in its primitive cell. On its own mesh of k-points, that structure's gap is 0.4 eV in r²SCAN+rVV10 (a full calculation, which looks between those k-points, may find it up to 1 eV narrower, or closed).", "The HgSe in the mixture lies 24 meV per atom below its usual form, which is in space group F-43m (COD 9000047).", "No moments survive from a start with parallel spins.", "The band gap is direct, at Γ."], "on_the_method": {"known_error": "On compounds with a large volume per atom in our tests, it missed measured formation enthalpies by 0.06 eV per atom and volumes by 1.7% on average. Its competing phases and elements may have used any of our builds. Put on one zero, their energies agreed within 0.13 meV per atom in nine of ten, but about one magnetic run in fifty ended in another state."}}, "run_times": {"relaxation_and_ground_state": ["The learned potential PET-MAD, first guess at the structure, which DFT may not use (16 atoms): 13 s on 4 vCPUs (AMD EPYC).", "r²SCAN+rVV10 single point, 2 runs (16 atoms, 24 k-points): 23 s and 47 s (spin-polarised) on 4 vCPUs (Intel Xeon).", "r²SCAN+rVV10 single point, 2 runs (16 atoms): 8 s (96 k-points) and 10 s (84 k-points) on 16 vCPUs (AMD EPYC).", "r²SCAN+rVV10 relaxation (16 atoms, 40 k-points, 7 steps): 18 s on 16 vCPUs (AMD EPYC).", "r²SCAN+rVV10 single point with band energies (16 atoms, 48 k-points, bands at 74 k-points): 19 s on 16 vCPUs (AMD EPYC).", "r²SCAN+rVV10 single point with band energies (16 atoms, 48 k-points, bands at 4 k-points): 48 s on 4 vCPUs (Intel Xeon).", "r²SCAN+rVV10+SOC single point with band energies (16 atoms, 24 k-points, bands at 12 k-points): 14 s on 16 vCPUs (AMD EPYC).", "Together these used 27 vCPU-minutes."]}}